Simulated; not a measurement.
{"formula": "CaPt2Ge2", "space_group": "C2/m", "property": "electric field gradients and quadrupole couplings", "method": {"name": "r²SCAN", "program": "dft", "known_error": "These runs use's own PAW data, which differ from the ground state's."}, "notes": ["The gradients are for atoms at rest. Vzz is the tensor's principal value of largest size. A coupling is the size of eQVzz/h, for the isotope's tabulated quadrupole moment Q (Stone, IAEA, INDC(NDS)-0833, 2021).", "Spin–orbit coupling is left out, which can move the gradients at and beside Pt. In our tests it moved some heavy elements' by next to nothing, and Bi's in Bi₂Se₃ by over half.", "We haven't compared a gradient at Pt with measurement, so the known error doesn't cover it."], "caution": "Some of these results are doubtful; see the notes after them.", "structure": {"cell": {"a": 5.681, "b": 6.94, "c": 5.451, "beta": 117.34}, "sites": [["Ca", "2a", 0, 0, 0], ["Pt", "4h", 0, 0.2141, 0.5], ["Ge", "4i", 0.3957, 0, 0.7249]], "relaxed_in": "r²SCAN", "starting_structure": "a calculated one from the Alexandria database"}, "values": {"sites": {"Ca": {"Vzz_1e21_V_per_m2": -3.01, "asymmetry": 0.52, "isotope": "43Ca", "quadrupole_coupling_size_MHz": 2.97, "highest_NQR_line_MHz": 0.619}, "Pt": {"Vzz_1e21_V_per_m2": 14.0, "asymmetry": 0.21, "Vzz_axis": "at 61° to its shortest bond (to Ge)"}, "Ge": {"Vzz_1e21_V_per_m2": 9.13, "asymmetry": 0.14, "isotope": "73Ge", "quadrupole_coupling_size_MHz": 43.3, "highest_NQR_line_MHz": 7.2}}}, "ground_state": {"method": "r²SCAN", "program": "dft", "energy_above_hull_meV_per_atom": 23, "magnetic_order": "none"}, "notes_on_the_results": {"notes": ["By Löwdin's projections in the DFT code, Pt's d orbitals hold 9.02 electrons, and dxy + dx²−y² − (dxz + dyz)/2 − dz² is −0.14, with z along the axis of Vzz. These counts move charge from anions to cations, so they compare only between sites with like neighbours, and to about 0.03 electron. A positive imbalance makes Vzz more positive, but uneven p orbitals, which aren't counted, often outweigh it.", "The gradient at Pt is what is left of large parts that cancel.", "At Ca and Ge, a coarser mesh of k-points may change the gradient by up to a quarter, or by 0.04 × 10²¹ V/m² where it is small.", "The remaining notes are on the crystal's structure and ground state.", "The crystal lies 23 meV per atom above another structure of this formula, one from OQMD in space group P2_1/c.", "Another structure of this formula, one from the Materials Project in space group P4/nmm, lies 8 meV per atom below the crystal."]}, "run_times": {"this_property": ["r²SCAN single point with electric field gradients (5 atoms, 4,536 k-points): 2.1 min on 4 vCPUs (Intel Xeon).", "r²SCAN single point with electric field gradients on a coarser k-mesh as a check (5 atoms, 2,156 k-points): 75 s on 4 vCPUs (Intel Xeon).", "r²SCAN single point (5 atoms, 1,089 k-points): 57 s on 4 vCPUs (Intel Xeon).", "Together these used 17 vCPU-minutes."]}}